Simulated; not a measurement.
{"formula": "MnCmSe3", "space_group": "Cmcm", "property": "relaxed structure and formation energy", "method": {"name": "r²SCAN", "program": "dft", "known_error": "On compounds of Pa to Cm in our tests, with or without rVV10, it missed over 50 measured formation enthalpies by 0.07 to 0.08 eV per atom and 147 volumes by 2.2% on average."}, "notes": ["DFT took every step of the relaxation. No distortion of lower symmetry was looked for, except any that an order of spins or orbitals brings, so the crystal may be unstable against one.", "The values with spin–orbit coupling rest on a further run, with no atom moved and the spins started along c. All the others leave it out. With Pa to Cm we haven't tested the coupling's effect on the formation energy against measurement, and it can differ much between functionals and between programs.", "The hull is built from a list of measured and predicted phases of these elements, in the same method. Most of those were relaxed by a learned potential and then loosely by DFT, which in a few left the potential's cell as it was.", "In our tests the cohesive energies of 22 transition metals missed by 0.4 eV per atom on average, and a compound carries its elements' errors in proportion.", "In our tests the cohesive energies of Th to Cm missed by up to 1 eV per atom.", "The density takes Cm's mass number as 247.", "The states at the Fermi level are averaged over about 0.1 eV.", "A label such as Se1 counts that element's sites, in the structure's order.", "Our list of phases has no other structure of this formula, so none was compared.", "Nearly all the compounds of Cm from which the hull is built are copies of like elements' compounds, so a missing competing phase is likelier than usual.", "Curium has no stable isotope, so this crystal is radioactive.", "Without a U, r²SCAN can turn an insulating sulfide or selenide with moments into a metal, as r²SCAN did GaV₄S₈ in our tests, though most such metals had no gap in HSE06 either.", "r²SCAN can give a metal moments that are too large, or that the real one lacks, and can choose the wrong order."], "values": {"formation_energy_eV_per_atom": -1.393, "energy_above_hull_meV_per_atom": 39, "cohesive_energy_eV_per_atom": 4.31, "band_gap_eV": 0.0, "states_at_fermi_level_per_eV_per_atom": 0.27, "unenhanced_sommerfeld_coefficient_mJ_per_K2_per_mol_of_atoms": 0.64, "density_g_per_cm3": 7.91, "volume_Å3_per_atom": 22.63, "magnetic_order": "ferromagnetic", "kind_of_order_is_decided_in_this_method": true, "net_moment_μB_per_formula_unit": 11.0, "formation_energy_with_spin_orbit_eV_per_atom": -1.382, "band_gap_with_spin_orbit_eV": 0.0, "states_at_fermi_level_with_spin_orbit_per_eV_per_atom": 0.27, "dimensions_of_bonding": 3, "is_polar": false, "nearest_neighbours_Å": {"Mn–Se": 2.54, "Cm–Se": 2.92}, "neighbours": {"Mn": "6 Se (2 at 2.54 and 4 at 2.65 Å) [MnSe₆ octahedron, angles 84 to 96°]", "Cm": "8 Se (2 at 2.92, 4 at 3.04 and 2 at 3.11 Å)", "Se1": "2 Mn at 2.54 Å (139° apart) and 2 Cm at 2.92 Å", "Se2": "2 Mn at 2.65 Å (96° apart) and 3 Cm (2 at 3.04 and 1 at 3.11 Å)"}, "shortest_distances_of_other_pairs_Å": {"Mn–Cm": 3.83, "Mn–Mn": 3.93, "Cm–Cm": 3.93}, "lowest_mixture_of_other_formulas": [{"formula": "Cm10Se19", "space_group": "P4_2/n", "share_of_atoms": 0.58, "formation_energy_eV_per_atom": -1.815, "structure_is_by_analogy": true}, {"formula": "MnSe", "space_group": "F-43m", "share_of_atoms": 0.36, "formation_energy_eV_per_atom": -0.94, "structure_is_from": "the Materials Project"}, {"formula": "MnSe2", "space_group": "P-3m1", "share_of_atoms": 0.06, "formation_energy_eV_per_atom": -0.675, "structure_is_by_analogy": true}], "energy_above_that_mixture_meV_per_atom": 39}, "structure": {"cell": {"a": 3.926, "b": 12.139, "c": 9.496}, "sites": [["Mn", "4a", 0, 0, 0], ["Cm", "4c", 0, 0.2481, 0.25], ["Se", "4c", 0, 0.9266, 0.25], ["Se", "8f", 0, 0.3576, 0.5461]], "relaxed_in": "r²SCAN", "before_relaxation": {"source": "a guess, made by putting other elements into another crystal's structure, with its cell estimated from like compounds, by learned potentials and a fit to DFT's volumes", "space_group": "Cmcm", "cell": {"a": 3.945, "b": 12.218, "c": 9.411}, "sites": [["Mn", "4a", 0, 0, 0], ["Cm", "4c", 0, 0.2473, 0.25], ["Se", "4c", 0, 0.9223, 0.25], ["Se", "8f", 0, 0.3572, 0.5505]]}}, "notes_on_the_results": {"notes": ["Through its 6 Se, Mn shares edges with 2 Mn and 6 Cm, and corners with 2 Mn (Mn–Se–Mn 139°) and 4 Cm. Through its 8 Se, Cm shares faces with 2 Cm, edges with 6 Mn and 4 Cm, and corners with 4 Mn.", "The formation energy is relative to antiferromagnetic δ-Mn (lower in r²SCAN than its usual form), antiferromagnetic distorted double hcp Cm and trigonal Se.", "The MnSe in the mixture lies 40 meV per atom below its usual form, which is in space group Fm-3m (COD 1541251).", "The MnSe₂ in the mixture lies 46 meV per atom below a measured form, which is in space group Pa-3 (COD 1010097).", "The relaxed crystal is itself among the listed phases, one built by analogy with a form of MnUSe₃.", "Its electrons could fill whole bands, but these overlap the next by at least 1.26 eV."]}, "run_times": {"relaxation_and_ground_state": ["r²SCAN single point (10 atoms, 48 k-points, spin-polarised): 54 s on 4 vCPUs (Intel Xeon).", "r²SCAN single point, 14 runs (spin-polarised): from 25 s (10 atoms, 240 k-points, light settings) to 5.5 min (40 atoms, 72 k-points, light settings) on 16 vCPUs (Intel Xeon), summing to 22 min.", "r²SCAN relaxation, 2 runs (10 atoms, 160 k-points, spin-polarised): 2.5 min (8 steps) and 3.2 min (5 steps) on 16 vCPUs (Intel Xeon).", "r²SCAN single point with band energies, 2 runs (10 atoms, 432 k-points, spin-polarised): 77 s (bands at 8 k-points) and 1.7 min (bands at 187 k-points) on 16 vCPUs (Intel Xeon).", "r²SCAN single point with density of states (10 atoms, 96 k-points, 768-point k-mesh for the density of states, spin-polarised): 39 s on 16 vCPUs (Intel Xeon).", "r²SCAN+SOC single point with density of states (10 atoms, 96 k-points, 768-point k-mesh for the density of states): 6.8 min on 16 vCPUs (Intel Xeon).", "Together these used 10 vCPU-hours."]}}